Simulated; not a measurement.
{"formula": "Sr20Ta8O39", "space_group": "P1", "property": "orbital make-up of the electronic states", "method": {"name": "r²SCAN, with Löwdin's projections of the states", "program": "our DFT code", "known_error": "In our tests on 61 crystals, our DFT code and VASP agreed within 0.05 eV on a centre and 1 point on a share nine times in ten, but another choice of orbitals often changes a share by 10 to 60% of itself, and typically moves a centre by 0.1 eV, or by 0.3 for an early metal's d and 0.7 for a metal's p."}, "notes": ["Our DFT code projects the states on free atoms' orbitals, made orthogonal by Löwdin's method, and our own script averages over energy, so counts and shares are approximate.", "A shell's centre is the mean energy of the middle 80% of its filled states, over all its element's atoms, and its marks are the means around their 10% and 90% points. Its count includes its share of the bonds, so a formally empty shell has one too.", "What a shell has below the lowest energy that is counted, as in the 2s bands of N, O and F, is left out, so its count can be short.", "Energies are from the Fermi level, and states are counted down to −12 eV. A shell may have gaps between its marks, so its centre is a mean and needn't be a level. Weight in a distant band can pull a mark far out, and the centre too.", "Densities of states are of both spins, and are converged to about 5%, except beside narrow peaks and in dips. Those at the Fermi level are averaged over about 0.1 eV, so beside a steep edge they take in its tail.", "The rest of the states lies in shells that aren't named, such as most elements' outer s, or in no orbital, as between the atoms. Most metals' empty p shells aren't projected on, so their neighbours' counts and shares take in part of that weight.", "The empty d shell of Sr is projected on for the shares, and not for the counts.", "The d shell of Sr is wide enough to take in part of the neighbours' states, so its weight at the Fermi level can be too high.", "These states are calculated without spin–orbit coupling, which would split Ta 5d."], "caution": "The crystal's structure or ground state is in some doubt; see the notes after the results.", "values": {"filled_shells": {"Ta 5d": {"electrons_per_atom": 2.5, "centre_eV": -7.23, "lower_mark_eV": -8.0, "upper_mark_eV": -3.9}, "O 2p": {"electrons_per_atom": 5.1, "centre_eV": -5.93, "lower_mark_eV": -7.6, "upper_mark_eV": -4.6}}, "states_at_the_fermi_level_per_eV_per_atom": 0.068, "mean_states_per_eV_per_atom_in_ranges_from_the_fermi_level": {"−1.5 to 0 eV": 0.02, "−0.3 to 0 eV": 0.075, "0 to 0.3 eV": 0.064, "0 to 1.5 eV": 0.4}, "shares_at_the_fermi_level_percent": {"Ta 5d": 76, "O 2p": 11, "Sr 4d": 10, "the rest": 3}, "states_at_the_fermi_level_per_eV_per_atom_of_its_element": {"Sr 4d": 0.023, "Ta 5d": 0.43, "O 2p": 0.013}}, "structure": {"cell": {"a": 5.878, "b": 5.923, "c": 33.305, "alpha": 93.41, "beta": 90.06, "gamma": 119.64}, "sites": [["Sr", "1a", 0, 0, 0], ["Sr", "1a", 0.0044, 0.0313, 0.1104], ["Sr", "1a", 0.0333, 0.1051, 0.3121], ["Sr", "1a", 0.1372, 0.3041, 0.527], ["Sr", "1a", 0.1428, 0.2732, 0.4221], ["Sr", "1a", 0.2206, 0.4686, 0.7669], ["Sr", "1a", 0.2582, 0.4999, 0.8719], ["Sr", "1a", 0.3133, 0.6629, 0.9814], ["Sr", "1a", 0.3493, 0.7271, 0.1847], ["Sr", "1a", 0.3857, 0.7682, 0.2945], ["Sr", "1a", 0.4549, 0.9382, 0.4044], ["Sr", "1a", 0.4803, 0.9773, 0.6011], ["Sr", "1a", 0.5678, 0.157, 0.8151], ["Sr", "1a", 0.5737, 0.1288, 0.71], ["Sr", "1a", 0.6547, 0.3454, 0.051], ["Sr", "1a", 0.6944, 0.4194, 0.243], ["Sr", "1a", 0.7959, 0.6164, 0.479], ["Sr", "1a", 0.8308, 0.644, 0.5841], ["Sr", "1a", 0.8901, 0.795, 0.6929], ["Sr", "1a", 0.9047, 0.8348, 0.8898], ["Ta", "1a", 0.0233, 0.0715, 0.2144], ["Ta", "1a", 0.2627, 0.3865, 0.647], ["Ta", "1a", 0.3296, 0.6892, 0.0796], ["Ta", "1a", 0.4702, 0.961, 0.5029], ["Ta", "1a", 0.6789, 0.3774, 0.147], ["Ta", "1a", 0.6871, 0.2491, 0.935], ["Ta", "1a", 0.823, 0.524, 0.359], ["Ta", "1a", 0.8972, 0.812, 0.7912], ["O", "1a", 0.01, 0.5748, 0.115], ["O", "1a", 0.0207, 0.2508, 0.9346], ["O", "1a", 0.0437, 0.9005, 0.3749], ["O", "1a", 0.0642, 0.3124, 0.6935], ["O", "1a", 0.1028, 0.3768, 0.043], ["O", "1a", 0.1095, 0.0098, 0.6314], ["O", "1a", 0.1294, 0.1284, 0.826], ["O", "1a", 0.1352, 0.8789, 0.249], ["O", "1a", 0.1387, 0.4612, 0.6005], ["O", "1a", 0.1541, 0.5209, 0.3591], ["O", "1a", 0.1625, 0.7542, 0.5353], ["O", "1a", 0.196, 0.8837, 0.7543], ["O", "1a", 0.2123, 0.8924, 0.0501], ["O", "1a", 0.2412, 0.0275, 0.4671], ["O", "1a", 0.2393, 0.3937, 0.2491], ["O", "1a", 0.3481, 0.1808, 0.1797], ["O", "1a", 0.385, 0.6438, 0.4681], ["O", "1a", 0.4611, 0.4881, 0.1127], ["O", "1a", 0.48, 0.1662, 0.9809], ["O", "1a", 0.4862, 0.7629, 0.6627], ["O", "1a", 0.5306, 0.8722, 0.9192], ["O", "1a", 0.5511, 0.2785, 0.5385], ["O", "1a", 0.5527, 0.0277, 0.1145], ["O", "1a", 0.5784, 0.3349, 0.8882], ["O", "1a", 0.5969, 0.386, 0.647], ["O", "1a", 0.6021, 0.7459, 0.8269], ["O", "1a", 0.6255, 0.7714, 0.043], ["O", "1a", 0.6282, 0.4403, 0.4058], ["O", "1a", 0.6605, 0.4952, 0.7554], ["O", "1a", 0.663, 0.1499, 0.341], ["O", "1a", 0.6979, 0.8894, 0.5397], ["O", "1a", 0.703, 0.6087, 0.3128], ["O", "1a", 0.7193, 0.9948, 0.2478], ["O", "1a", 0.7794, 0.1696, 0.4689], ["O", "1a", 0.7966, 0.02, 0.7588], ["O", "1a", 0.8069, 0.7265, 0.1803], ["O", "1a", 0.8987, 0.2693, 0.1801], ["O", "1a", 0.9008, 0.6223, 0.9535], ["O", "1a", 0.9975, 0.6022, 0.8251]], "relaxed_in": "r²SCAN", "starting_structure": "a calculated one from the Alexandria database"}, "ground_state": {"method": "r²SCAN", "program": "our DFT code", "energy_above_hull_meV_per_atom": 27, "magnetic_order": "none", "kind_of_order_is_decided_in_this_method": false}, "notes_on_the_results": {"notes": ["Within 1.5 eV of the Fermi level the density of states, per eV and atom and averaged over about 0.1 eV, is highest (0.76) at +1.10 eV. Unaveraged, it is under 0.002, as in a gap or a very light band, from about −4.13 to −0.58 eV.", "The remaining notes are on the crystal's structure and ground state.", "The magnetic order is undecided, since the lowest states are too close to rank with confidence.", "The ground state's Fermi level lies about 0.6 eV above a gap of about 3.6 eV, with 2 electrons between them for every 67 atoms."]}, "run_times": {"this_property": ["Our DFT code, r²SCAN single point with density of states, 2 runs (67 atoms, 147 k-points, 507-point k-mesh for the density of states): 68 min each on 16 vCPUs (AMD EPYC).", "Of these, the runs added for the analysis of the shells (methods run: r²SCAN) used 18 vCPU-hours.", "Of these, the runs added for the analysis of the Fermi level (methods run: r²SCAN) used 18 vCPU-hours.", "A calculation may also rest on runs that weren't added for it."]}}